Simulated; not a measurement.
{"formula": "BaBiO3", "space_group": "P2_1/c", "property": "self-trapping of a carrier as a small polaron", "of": {"carrier": "electron"}, "method": {"name": "r²SCAN supercell at one k-point, searched from several distortions in PBEsol, with the carrier's self-interaction avoided by taking its energy from an orbital of the distorted, neutral cell and its forces from a run with a twentieth of it, and corrected for the cell's size", "program": "VASP 6.6.1, with our DFT code for the permittivities, and pydefect 0.10.1 for the correction", "known_error": "In 34 cases in oxides and halides, of which only three were free holes, it agreed with measurement on whether a carrier traps itself."}, "notes": ["The values leave out spin–orbit coupling."], "caution": "Some of these results are doubtful; see the notes after them.", "values": {"trapping_energy_eV": null}, "structure": {"cell": {"a": 6.2, "b": 6.154, "c": 10.645, "beta": 125.31}, "sites": [["Ba", "4e", 0.243, 0.0103, 0.7491], ["Bi", "2a", 0, 0, 0], ["Bi", "2d", 0.5, 0, 0.5], ["O", "4e", 0.1871, 0.2455, 0.461], ["O", "4e", 0.2127, 0.7295, 0.4616], ["O", "4e", 0.3103, 0.0071, 0.2395]], "relaxed_in": "r²SCAN", "starting_structure": "a measured one from the Crystallography Open Database"}, "ground_state": {"method": "r²SCAN", "program": "our DFT code", "energy_above_hull_meV_per_atom": 0, "magnetic_order": "none"}, "notes_on_the_results": {"notes": ["The supercell has 80 atoms, and its images lie 12.3 Å apart. In that cell, at one mean-value k-point, away from Γ, VASP relaxed three starting distortions with PBEsol. In r²SCAN, at that k-point, the undistorted cell's lowest empty orbital is 55% on O and 45% on Bi, counting only what lies within spheres about the atoms, which would miss much of it if it is s-like. The electron's level is the energy of the lowest empty orbital of the distorted, neutral cell.", "Self-trapping energy: not settled, since from one starting structure its level reached the other band edge, which a semilocal gap puts too near, and the method can't follow it there.", "No starting structure that finished left the electron localised.", "The remaining notes are on the crystal's structure and ground state.", "In r²SCAN, a gap as narrow as this crystal's is often half the real one, or less."]}, "run_times": {"this_property": ["Our DFT code, r²SCAN single point (20 atoms, 36 k-points): 12 s on 4 vCPUs (AMD EPYC).", "Our DFT code, r²SCAN single point (20 atoms, 108 k-points): 12 s on 16 vCPUs (AMD EPYC).", "Our DFT code, r²SCAN DFPT Γ-point phonons, permittivity and Born charges with their ground state (20 atoms, 72 k-points, 384-point k-mesh for the density and further k-points of its own for the field's response): 4.7 min on 16 vCPUs (AMD EPYC)."]}}